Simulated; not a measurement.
{"formula": "BiAuBr6", "space_group": "P-1", "property": "orbital make-up of the electronic states", "method": {"name": "r²SCAN+rVV10, with Löwdin's projections of the states", "program": "our DFT code", "known_error": "In our tests on 61 crystals, our DFT code and VASP agreed within 0.05 eV on a centre and 1 point on a share nine times in ten, but another choice of orbitals often changes a share by 10 to 60% of itself, and typically moves a centre by 0.1 eV, or by 0.3 for an early metal's d and 0.7 for a metal's p."}, "notes": ["Our DFT code projects the states on free atoms' orbitals, made orthogonal by Löwdin's method, and our own script averages over energy, so counts and shares are approximate.", "A shell's centre is the mean energy of the middle 80% of its filled states, over all its element's atoms, and its marks are the means around their 10% and 90% points. Its count includes its share of the bonds, so a formally empty shell has one too.", "Energies are from the valence-band top, and states are counted down to −12 eV, or −17 for Bi 6s, Bi 6p and Br 4p. A shell may have gaps between its marks, so its centre is a mean and needn't be a level. Weight in a distant band can pull a mark far out, and the centre too.", "The shares of the highest filled and the lowest empty state are means over any states that are degenerate with them. Those within 0.3 eV can differ, since a flatter band nearby can outweigh that state.", "The rest of the states lies in shells that aren't named, such as most elements' outer s, or in no orbital, as between the atoms. Most metals' empty p shells aren't projected on, so their neighbours' counts and shares take in part of that weight.", "These states are calculated without spin–orbit coupling, which would split Au 5d, Bi 6p and Br 4p.", "The remaining notes are on the crystal's structure and ground state.", "In our tests on compounds of Rh, Ir, Pd, Pt or Au with oxygen or a halogen, the gap in r²SCAN+rVV10 was typically 30 to 50% narrower than HSE06's, which may itself be too wide."], "values": {"filled_shells": {"Bi 6s": {"electrons_per_atom": 2.0, "centre_eV": -9.54, "lower_mark_eV": -12.1, "upper_mark_eV": -3.8}, "Bi 6p": {"electrons_per_atom": 2.0, "centre_eV": null, "lower_mark_eV": null, "upper_mark_eV": -1.8}, "Au 5d": {"electrons_per_atom": 9.2, "centre_eV": -3.86, "lower_mark_eV": -5.4, "upper_mark_eV": -1.6}, "Br 4p": {"electrons_per_atom": 5.3, "centre_eV": -1.64, "lower_mark_eV": -4.2, "upper_mark_eV": -0.3}}, "shares_within_0.3_eV_of_the_valence_band_top_percent": {"Br 4p": 94, "Au 5d": 4, "Bi 6s": 1, "the rest": 1}, "shares_within_0.3_eV_of_the_conduction_band_bottom_percent": {"Br 4p": 69, "Au 5d": 26, "Bi 6p": 2, "the rest": 3}, "shares_of_the_highest_filled_state_percent": {"Br 4p": 94, "Au 5d": 5}, "shares_of_the_lowest_empty_state_percent": {"Br 4p": 66, "Au 5d": 26, "Bi 6p": 4, "the rest": 4}}, "structure": {"cell": {"a": 7.29, "b": 10.613, "c": 14.417, "alpha": 105.41, "beta": 94.13, "gamma": 110.01}, "sites": [["Bi", "2i", 0.0249, 0.6872, 0.1303], ["Bi", "2i", 0.406, 0.0768, 0.3797], ["Au", "1a", 0, 0, 0], ["Au", "1h", 0.5, 0.5, 0.5], ["Au", "2i", 0.3004, 0.6349, 0.766], ["Br", "2i", 0.0086, 0.9425, 0.2772], ["Br", "2i", 0.047, 0.4693, 0.2198], ["Br", "2i", 0.2168, 0.2857, 0.4893], ["Br", "2i", 0.242, 0.8965, 0.0309], ["Br", "2i", 0.2427, 0.9535, 0.5176], ["Br", "2i", 0.2471, 0.8441, 0.7507], ["Br", "2i", 0.263, 0.1987, 0.9736], ["Br", "2i", 0.2697, 0.5637, 0.0209], ["Br", "2i", 0.2776, 0.6266, 0.4953], ["Br", "2i", 0.3474, 0.4197, 0.7741], ["Br", "2i", 0.3528, 0.2584, 0.2471], ["Br", "2i", 0.4087, 0.8157, 0.2599]], "relaxed_in": "r²SCAN+rVV10", "starting_structure": "a measured one from the Crystallography Open Database"}, "ground_state": {"method": "r²SCAN+rVV10", "program": "our DFT code", "energy_above_hull_meV_per_atom": 0, "magnetic_order": "none"}, "notes_on_the_results": {"notes": ["Part of Bi 6p lies far down, among the s bands, which pull its lower mark down to −12.4 eV, and can pull its centre too, which comes out at −3.83 eV, so neither is given as a value."]}, "run_times": {"this_property": ["Our DFT code, r²SCAN+rVV10 single point with density of states (32 atoms, 36 k-points, 216-point k-mesh for the density of states): 3.6 min on 16 vCPUs (AMD EPYC)."]}}